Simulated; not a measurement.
{"pair": "B–Ga", "atomic_numbers": [5, 31], "series": ["Short-range repulsion between B and another atom", "Short-range repulsion between Ga and another atom"], "about": "The energy of two neutral atoms as they're pushed together, over that of the separate atoms in the same method. It sets how an ion scatters and slows in plasma etching, sputtering and implantation. Each value is that of the lowest electronic state found with the nuclei at rest. A real collision can be too fast to stay in that state, and can eject electrons, and in a solid the neighbours change the last few eV.", "method": "All-electron calculations in PySCF, spin-unrestricted, with scalar relativity (spin-free X2C), Gaussian nuclei, density fitting and no spin–orbit coupling. The basis is Dyall's uncontracted all-electron triple-zeta one, to which we added even-tempered diffuse functions, and d and f functions in its gaps. It has no counterpoise correction. Of the functionals, r²SCAN is the main one, and only ωB97M-V has a term for dispersion.", "search": "At each distance r²SCAN searched the spins and the numbers of filled σ, π, δ and φ orbitals, in the like double-zeta basis, with real orbitals and the symmetry C2v. It moved one electron at a time, tried the neighbouring distances' configurations and orbitals, and tried opposite spins on the two atoms. The other methods ranked up to twelve of its configurations within 2 eV of its lowest, in that basis. Its own lowest few and each of theirs were then run in the triple-zeta basis, where each method gives its lowest. They all start from r²SCAN's orbitals, so they can miss a state that it puts higher or lacks, as where Hartree–Fock would part the two spins further, or slide into another of the same symmetry. No solution's stability was tested, so one may be a saddle point, and too high. For each free atom, up to eight within 2 eV were run in every method. A d-block atom was also run from every high-spin filling of its s and d orbitals, and of their hybrids. Under about 100 eV, Hartree–Fock then made a like search of its own for the pair, and gives the lower of its two results. MP2 and CCSD(T) weren't run on that search's states.", "correlated_methods": "CCSD(T) is unrestricted MP2 in the triple-zeta basis, plus the difference between CCSD(T) and MP2 in the double-zeta one, without its highest empty orbitals. For the pair it's the lowest over the configurations that are lowest in r²SCAN, ωB97M-V or MP2. A run with an amplitude over 0.6 has broken down, and isn't counted, for the pair or for an atom. CCSD(T) also needs the same Hartree–Fock determinant in both bases. So under 100 eV it isn't given where a jump in the difference between their MP2 correlation energies suggests otherwise, as at about 0.2% of points. MP2 and CCSD(T) correlate all 36 electrons.", "formulas": "ZBL, Kr–C and Molière aren't calculations of this pair. They're the general screened Coulomb formulas that simulators of sputtering and implantation use, with the last two on Firsov's screening length, as in SDTrimSP's manual (Mutzke et al., report IPP 2019-02).", "numerical_checks": "A sample of 89 pairs was searched again, about twice as widely. Atoms with open d shells are the hardest to search, and there is one such atom in 39 of those pairs, and two in 14. Of the sample's 1845 distances, the second search was over 0.05 eV lower at 5 (at worst by 0.08 eV, for Mg–La at 2.2 Å, or 4% of its energy of 2.11 eV), and the first at 4 (at worst by 0.12 eV, for Br–Zr at 2 Å, or 7.1% of its energy of -1.67 eV). At 24 test geometries of 12 pairs, a much finer grid, exact integrals on the same density, and dropping fewer nearly dependent functions each moved r²SCAN's repulsion by at most 0.004 eV, and at most 0.7%.", "lab_check": "This sort of pair hasn't been checked against measurements, which we have only for pairs of noble gases. Pairs of noble gases missed our check against 26 curves of 14 pairs, which were fitted to the scattering of fast beams between 1954 and 1974, and mostly come from one review (Leonas, Sov. Phys. Usp. 15, 266 (1973)). At the middles of those curves, from 0.4 to 78 eV, r²SCAN's closest approach is off by a mean 5.4% (the mark was 5%, the signed mean is +3.7% and the worst 13%), CCSD(T)'s by 5.4% and the ZBL formula's by 9.7%. In its changes between pairs, of a mean 0.61 Å, r²SCAN is off by 21% (the mark was a third), with the right sign in 219 of the 222 over 0.1 Å.", "free_atoms_in_r²SCAN": {"B": {"spin": 1, "highest_filled_level_eV": -4.58}, "Ga": {"spin": 1, "highest_filled_level_eV": -3.18}}, "energies_eV": [{"distance_Å": 0.1, "r²SCAN": 10847.7, "LDA": 10842.9, "PBE0": 10847.3, "ωB97M-V": 10849.0, "Hartree–Fock": 10849.9, "MP2": 10848.0, "CCSD(T)": 10847.8, "ZBL": 10901.9, "Kr–C": 11064.2, "Molière": 10567.8}, {"distance_Å": 0.125, "r²SCAN": 7527.9, "LDA": 7522.8, "PBE0": 7527.7, "ωB97M-V": 7529.3, "Hartree–Fock": 7530.3, "MP2": 7528.6, "CCSD(T)": 7528.3, "ZBL": 7572.0, "Kr–C": 7681.8, "Molière": 7351.1}, {"distance_Å": 0.15, "r²SCAN": 5448.6, "LDA": 5444.0, "PBE0": 5448.5, "ωB97M-V": 5449.9, "Hartree–Fock": 5450.5, "MP2": 5449.1, "CCSD(T)": 5448.7, "ZBL": 5520.5, "Kr–C": 5608.3, "Molière": 5374.8}, {"distance_Å": 0.2, "r²SCAN": 3090.8, "LDA": 3087.2, "PBE0": 3090.8, "ωB97M-V": 3091.7, "Hartree–Fock": 3091.3, "MP2": 3090.6, "CCSD(T)": 3090.2, "ZBL": 3222.4, "Kr–C": 3299.9, "Molière": 3177.9}, {"distance_Å": 0.25, "r²SCAN": 1906.8, "LDA": 1903.4, "PBE0": 1906.8, "ωB97M-V": 1907.7, "Hartree–Fock": 1906.9, "MP2": 1906.5, "CCSD(T)": 1906.1, "ZBL": 2040.1, "Kr–C": 2115.5, "Molière": 2059.8}, {"distance_Å": 0.3, "r²SCAN": 1263.2, "LDA": 1259.8, "PBE0": 1263.4, "ωB97M-V": 1264.3, "Hartree–Fock": 1263.9, "MP2": 1263.3, "CCSD(T)": 1263.0, "ZBL": 1363.5, "Kr–C": 1433.8, "Molière": 1422.0}, {"distance_Å": 0.35, "r²SCAN": 885.1, "LDA": 881.5, "PBE0": 885.4, "ωB97M-V": 886.3, "Hartree–Fock": 887.0, "MP2": 885.8, "CCSD(T)": 885.7, "ZBL": 948.1, "Kr–C": 1010.4, "Molière": 1027.2}, {"distance_Å": 0.4, "r²SCAN": 641.1, "LDA": 637.4, "PBE0": 641.6, "ωB97M-V": 642.5, "Hartree–Fock": 644.7, "MP2": 642.5, "CCSD(T)": 642.6, "ZBL": 680.0, "Kr–C": 733.1, "Molière": 767.4}, {"distance_Å": 0.45, "r²SCAN": 469.2, "LDA": 465.6, "PBE0": 469.8, "ωB97M-V": 470.5, "Hartree–Fock": 473.6, "MP2": 470.4, "CCSD(T)": 470.9, "ZBL": 500.1, "Kr–C": 544.3, "Molière": 588.0}, {"distance_Å": 0.5, "r²SCAN": 343.9, "LDA": 340.7, "PBE0": 344.4, "ωB97M-V": 344.8, "Hartree–Fock": 347.4, "MP2": 344.6, "CCSD(T)": 345.0, "ZBL": 375.5, "Kr–C": 411.7, "Molière": 459.2}, {"distance_Å": 0.6, "r²SCAN": 188.0, "LDA": 186.1, "PBE0": 188.5, "ωB97M-V": 188.9, "Hartree–Fock": 190.1, "MP2": 188.4, "CCSD(T)": 188.8, "ZBL": 222.4, "Kr–C": 246.3, "Molière": 292.0}, {"distance_Å": 0.7, "r²SCAN": 109.0, "LDA": 107.4, "PBE0": 109.5, "ωB97M-V": 109.8, "Hartree–Fock": 111.0, "MP2": 109.3, "CCSD(T)": 109.7, "ZBL": 138.6, "Kr–C": 154.6, "Molière": 192.8}, {"distance_Å": 0.8, "r²SCAN": 66.93, "LDA": 65.6, "PBE0": 67.45, "ωB97M-V": 67.72, "Hartree–Fock": 69.04, "MP2": 67.26, "CCSD(T)": 67.74, "ZBL": 89.78, "Kr–C": 100.6, "Molière": 130.6}, {"distance_Å": 0.9, "r²SCAN": 42.79, "LDA": 41.64, "PBE0": 43.31, "ωB97M-V": 43.56, "Hartree–Fock": 45.02, "MP2": 43.16, "CCSD(T)": 43.66, "ZBL": 59.87, "Kr–C": 67.48, "Molière": 90.07}, {"distance_Å": 1.0, "r²SCAN": 27.83, "LDA": 26.81, "PBE0": 28.34, "ωB97M-V": 28.6, "Hartree–Fock": 30.16, "MP2": 28.24, "CCSD(T)": 28.75, "ZBL": 40.88, "Kr–C": 46.32, "Molière": 62.95}, {"distance_Å": 1.1, "r²SCAN": 18.04, "LDA": 17.12, "PBE0": 18.53, "ωB97M-V": 18.81, "Hartree–Fock": 20.4, "MP2": 18.49, "CCSD(T)": 18.98, "ZBL": 28.45, "Kr–C": 32.4, "Molière": 44.46}, {"distance_Å": 1.2, "r²SCAN": 11.24, "LDA": 10.25, "PBE0": 11.67, "ωB97M-V": 11.96, "Hartree–Fock": 13.63, "MP2": 11.62, "CCSD(T)": 11.97, "ZBL": 20.14, "Kr–C": 23.01, "Molière": 31.67}, {"distance_Å": 1.3, "r²SCAN": 6.442, "LDA": 5.527, "PBE0": 6.845, "ωB97M-V": 7.159, "Hartree–Fock": 8.492, "MP2": 7.185, "CCSD(T)": 7.214, "ZBL": 14.46, "Kr–C": 16.54, "Molière": 22.72}, {"distance_Å": 1.4, "r²SCAN": 3.134, "LDA": 2.326, "PBE0": 3.523, "ωB97M-V": 3.861, "Hartree–Fock": 4.91, "MP2": 3.879, "CCSD(T)": 3.892, "ZBL": 10.51, "Kr–C": 12.01, "Molière": 16.4}, {"distance_Å": 1.5, "r²SCAN": 0.914, "LDA": 0.204, "PBE0": 1.286, "ωB97M-V": 1.649, "Hartree–Fock": 2.493, "MP2": 1.673, "CCSD(T)": 1.654, "ZBL": 7.739, "Kr–C": 8.797, "Molière": 11.9}, {"distance_Å": 1.6, "r²SCAN": -0.52, "LDA": -1.158, "PBE0": -0.169, "ωB97M-V": 0.213, "Hartree–Fock": 0.924, "MP2": 0.259, "CCSD(T)": 0.195, "ZBL": 5.759, "Kr–C": 6.486, "Molière": 8.67}, {"distance_Å": 1.8, "r²SCAN": -1.897, "LDA": -2.452, "PBE0": -1.593, "ωB97M-V": -1.206, "Hartree–Fock": -0.585, "MP2": -1.089, "CCSD(T)": -1.249, "ZBL": 3.287, "Kr–C": 3.582, "Molière": 4.657}], "closest_approach": {"about": "The turning point of a head-on collision with that energy in the centre-of-mass frame, by interpolating each method's energies.", "values": [{"energy_eV": 1, "distance_Å": {"r²SCAN": 1.495, "LDA": 1.457, "PBE0": 1.516, "ωB97M-V": 1.54, "Hartree–Fock": 1.594, "MP2": 1.542, "CCSD(T)": 1.539, "ZBL": 2.272, "Kr–C": 2.248, "Molière": 2.311}, "formulas'_errors_in_%_of_r²SCAN's_distance": {"ZBL": 51.9, "Kr–C": 50.3, "Molière": 54.6}, "of_the_methods_but_Hartree–Fock": {"spread_in_%_of_r²SCAN's_distance": 5.6, "against_ZBL": "all stop the atoms closer together"}}, {"energy_eV": 3, "distance_Å": {"r²SCAN": 1.405, "LDA": 1.375, "PBE0": 1.42, "ωB97M-V": 1.434, "Hartree–Fock": 1.475, "MP2": 1.435, "CCSD(T)": 1.435, "ZBL": 1.834, "Kr–C": 1.861, "Molière": 1.944}, "formulas'_errors_in_%_of_r²SCAN's_distance": {"ZBL": 30.5, "Kr–C": 32.4, "Molière": 38.4}, "of_the_methods_but_Hartree–Fock": {"spread_in_%_of_r²SCAN's_distance": 4.3, "against_ZBL": "all stop the atoms closer together"}}, {"energy_eV": 10, "distance_Å": {"r²SCAN": 1.223, "LDA": 1.204, "PBE0": 1.231, "ωB97M-V": 1.237, "Hartree–Fock": 1.267, "MP2": 1.232, "CCSD(T)": 1.237, "ZBL": 1.416, "Kr–C": 1.459, "Molière": 1.555}, "formulas'_errors_in_%_of_r²SCAN's_distance": {"ZBL": 15.8, "Kr–C": 19.3, "Molière": 27.2}, "of_the_methods_but_Hartree–Fock": {"spread_in_%_of_r²SCAN's_distance": 2.7, "against_ZBL": "all stop the atoms closer together"}}, {"energy_eV": 30, "distance_Å": {"r²SCAN": 0.982, "LDA": 0.974, "PBE0": 0.987, "ωB97M-V": 0.989, "Hartree–Fock": 1.001, "MP2": 0.986, "CCSD(T)": 0.99, "ZBL": 1.085, "Kr–C": 1.122, "Molière": 1.216}, "formulas'_errors_in_%_of_r²SCAN's_distance": {"ZBL": 10.4, "Kr–C": 14.2, "Molière": 23.8}, "of_the_methods_but_Hartree–Fock": {"spread_in_%_of_r²SCAN's_distance": 1.6, "against_ZBL": "all stop the atoms closer together"}}, {"energy_eV": 100, "distance_Å": {"r²SCAN": 0.717, "LDA": 0.714, "PBE0": 0.718, "ωB97M-V": 0.719, "Hartree–Fock": 0.721, "MP2": 0.718, "CCSD(T)": 0.718, "ZBL": 0.774, "Kr–C": 0.802, "Molière": 0.871}, "formulas'_errors_in_%_of_r²SCAN's_distance": {"ZBL": 8.0, "Kr–C": 11.8, "Molière": 21.6}, "of_the_methods_but_Hartree–Fock": {"spread_in_%_of_r²SCAN's_distance": 0.6, "against_ZBL": "all stop the atoms closer together"}}, {"energy_eV": 300, "distance_Å": {"r²SCAN": 0.522, "LDA": 0.52, "PBE0": 0.522, "ωB97M-V": 0.522, "Hartree–Fock": 0.524, "MP2": 0.522, "CCSD(T)": 0.523, "ZBL": 0.541, "Kr–C": 0.56, "Molière": 0.594}, "formulas'_errors_in_%_of_r²SCAN's_distance": {"ZBL": 3.7, "Kr–C": 7.3, "Molière": 13.7}, "of_the_methods_but_Hartree–Fock": {"spread_in_%_of_r²SCAN's_distance": 0.4, "against_ZBL": "all stop the atoms closer together"}}, {"energy_eV": 1000, "distance_Å": {"r²SCAN": 0.3322, "LDA": 0.3317, "PBE0": 0.3322, "ωB97M-V": 0.3324, "Hartree–Fock": 0.3324, "MP2": 0.3323, "CCSD(T)": 0.3322, "ZBL": 0.3424, "Kr–C": 0.3516, "Molière": 0.3544}, "formulas'_errors_in_%_of_r²SCAN's_distance": {"ZBL": 3.1, "Kr–C": 5.8, "Molière": 6.7}, "of_the_methods_but_Hartree–Fock": {"spread_in_%_of_r²SCAN's_distance": 0.2, "against_ZBL": "all stop the atoms closer together"}}, {"energy_eV": 3000, "distance_Å": {"r²SCAN": 0.2029, "LDA": 0.2028, "PBE0": 0.2029, "ωB97M-V": 0.2029, "Hartree–Fock": 0.2029, "MP2": 0.2029, "CCSD(T)": 0.2029, "ZBL": 0.2074, "Kr–C": 0.2101, "Molière": 0.2062}, "formulas'_errors_in_%_of_r²SCAN's_distance": {"ZBL": 2.2, "Kr–C": 3.5, "Molière": 1.6}, "of_the_methods_but_Hartree–Fock": {"spread_in_%_of_r²SCAN's_distance": 0.1, "against_ZBL": "all stop the atoms closer together"}}]}, "momentum_transfer_cross_section": {"about": "The classical scattering integral of 1 − cos θ over the impact area, at that energy in the centre-of-mass frame, by our own quadrature. A calculated curve counts only where it's positive, so the pair's attraction is left out. The nuclear stopping is the energy that the moving atom loses to one at rest, integrated over the impact area, and so is that area times half its loss in a head-on collision. It's for the elements' mean masses, and leaves out electronic stopping.", "values": [{"energy_eV": 100, "area_Å²": {"r²SCAN": 2.01, "LDA": 1.99, "PBE0": 2.02, "ωB97M-V": 2.02, "Hartree–Fock": 2.04, "MP2": 2.01, "CCSD(T)": 2.02, "ZBL": 2.35, "Kr–C": 2.52, "Molière": 2.99}, "formulas'_errors_in_%_of_r²SCAN's_area": {"ZBL": 17.0, "Kr–C": 25.5, "Molière": 49.0}, "nuclear_stopping": {"B on Ga": {"energy_in_the_laboratory_eV": 116, "eV_Å²": {"r²SCAN": 53.9, "ZBL": 63.1}}, "Ga on B": {"energy_in_the_laboratory_eV": 745, "eV_Å²": {"r²SCAN": 348.0, "ZBL": 407.0}}}}, {"energy_eV": 300, "area_Å²": {"r²SCAN": 1.08, "LDA": 1.07, "PBE0": 1.08, "ωB97M-V": 1.08, "Hartree–Fock": 1.08, "MP2": 1.08, "CCSD(T)": 1.08, "ZBL": 1.2, "Kr–C": 1.29, "Molière": 1.49}, "formulas'_errors_in_%_of_r²SCAN's_area": {"ZBL": 11.3, "Kr–C": 19.4, "Molière": 38.3}, "nuclear_stopping": {"B on Ga": {"energy_in_the_laboratory_eV": 347, "eV_Å²": {"r²SCAN": 86.9, "ZBL": 96.7}}, "Ga on B": {"energy_in_the_laboratory_eV": 2235, "eV_Å²": {"r²SCAN": 560.0, "ZBL": 624.0}}}}, {"energy_eV": 1000, "area_Å²": {"r²SCAN": 0.486, "LDA": 0.484, "PBE0": 0.486, "ωB97M-V": 0.486, "Hartree–Fock": 0.487, "MP2": 0.486, "CCSD(T)": 0.486, "ZBL": 0.511, "Kr–C": 0.544, "Molière": 0.58}, "formulas'_errors_in_%_of_r²SCAN's_area": {"ZBL": 5.2, "Kr–C": 12.0, "Molière": 19.5}, "nuclear_stopping": {"B on Ga": {"energy_in_the_laboratory_eV": 1155, "eV_Å²": {"r²SCAN": 130.0, "ZBL": 137.0}}, "Ga on B": {"energy_in_the_laboratory_eV": 7450, "eV_Å²": {"r²SCAN": 841.0, "ZBL": 885.0}}}}, {"energy_eV": 3000, "area_Å²": {"r²SCAN": 0.193, "LDA": 0.193, "PBE0": 0.193, "ωB97M-V": 0.194, "Hartree–Fock": 0.193, "MP2": 0.193, "CCSD(T)": 0.193, "ZBL": 0.204, "Kr–C": 0.213, "Molière": 0.211}, "formulas'_errors_in_%_of_r²SCAN's_area": {"ZBL": 5.7, "Kr–C": 10.1, "Molière": 9.2}, "nuclear_stopping": {"B on Ga": {"energy_in_the_laboratory_eV": 3465, "eV_Å²": {"r²SCAN": 156.0, "ZBL": 165.0}}, "Ga on B": {"energy_in_the_laboratory_eV": 22350, "eV_Å²": {"r²SCAN": 1000.0, "ZBL": 1060.0}}}}]}, "electronic_states": {"about": "In r²SCAN. The screening is the energy as a share of the bare nuclei's repulsion. The spin is the excess of electrons with one spin over those with the other, or 2S. Where S² is well over S(S + 1), the determinant mixes several spin states, and its spin needn't be the true ground state's. Other methods' spins are given where their lowest configuration's differs. A dipole is positive if the second atom's end is. The next configuration's energy is over the lowest's, and is given only where one that was run lies within 1 eV. It has to differ in its numbers of σ, π, δ or φ electrons, or of doubly filled orbitals.", "values": [{"distance_Å": 0.1, "screening": 0.486, "electrons": "16 σ, 16 π, 4 δ", "spin": 0, "S²": 0.0, "highest_filled_level_eV": -8.74, "dipole_D": -0.69, "starts_tried": 4}, {"distance_Å": 0.125, "screening": 0.422, "electrons": "16 σ, 16 π, 4 δ", "spin": 0, "S²": 0.0, "highest_filled_level_eV": -8.52, "dipole_D": -0.33, "starts_tried": 5}, {"distance_Å": 0.15, "screening": 0.366, "electrons": "16 σ, 16 π, 4 δ", "spin": 0, "S²": 0.0, "highest_filled_level_eV": -8.22, "dipole_D": -0.13, "starts_tried": 5}, {"distance_Å": 0.2, "screening": 0.277, "electrons": "16 σ, 16 π, 4 δ", "spin": 0, "S²": 0.0, "highest_filled_level_eV": -7.86, "dipole_D": -0.17, "starts_tried": 5}, {"distance_Å": 0.25, "screening": 0.214, "electrons": "16 σ, 16 π, 4 δ", "spin": 0, "S²": 0.0, "highest_filled_level_eV": -7.81, "dipole_D": -0.42, "starts_tried": 5}, {"distance_Å": 0.3, "screening": 0.17, "electrons": "16 σ, 16 π, 4 δ", "spin": 0, "S²": 0.0, "highest_filled_level_eV": -7.83, "dipole_D": -0.71, "starts_tried": 5}, {"distance_Å": 0.35, "screening": 0.139, "electrons": "16 σ, 16 π, 4 δ", "spin": 0, "S²": 0.0, "highest_filled_level_eV": -7.81, "dipole_D": -1.02, "starts_tried": 5}, {"distance_Å": 0.4, "screening": 0.115, "electrons": "16 σ, 16 π, 4 δ", "spin": 0, "S²": 0.0, "highest_filled_level_eV": -7.67, "dipole_D": -1.31, "starts_tried": 5}, {"distance_Å": 0.45, "screening": 0.0946, "electrons": "16 σ, 16 π, 4 δ", "spin": 0, "S²": 0.0, "highest_filled_level_eV": -7.36, "dipole_D": -1.14, "starts_tried": 8}, {"distance_Å": 0.5, "screening": 0.077, "electrons": "16 σ, 16 π, 4 δ", "spin": 0, "S²": 0.0, "highest_filled_level_eV": -6.9, "dipole_D": -0.21, "spin_in_other_methods": {"Hartree–Fock": 2}, "next_configuration_eV": 0.28, "starts_tried": 9}, {"distance_Å": 0.6, "screening": 0.0505, "electrons": "17 σ, 15 π, 4 δ", "spin": 2, "S²": 2.01, "highest_filled_level_eV": -6.1, "dipole_D": 0.49, "next_configuration_eV": 0.49, "starts_tried": 11}, {"distance_Å": 0.7, "screening": 0.0342, "electrons": "17 σ, 15 π, 4 δ", "spin": 2, "S²": 2.01, "highest_filled_level_eV": -6.04, "dipole_D": 0.64, "next_configuration_eV": 0.55, "starts_tried": 11}, {"distance_Å": 0.8, "screening": 0.024, "electrons": "17 σ, 15 π, 4 δ", "spin": 2, "S²": 2.01, "highest_filled_level_eV": -6.01, "dipole_D": 0.79, "next_configuration_eV": 0.66, "starts_tried": 11}, {"distance_Å": 0.9, "screening": 0.0173, "electrons": "17 σ, 15 π, 4 δ", "spin": 2, "S²": 2.01, "highest_filled_level_eV": -5.88, "dipole_D": 0.96, "next_configuration_eV": 0.64, "starts_tried": 11}, {"distance_Å": 1.0, "screening": 0.0125, "electrons": "17 σ, 15 π, 4 δ", "spin": 2, "S²": 2.01, "highest_filled_level_eV": -5.65, "dipole_D": 1.12, "next_configuration_eV": 0.45, "starts_tried": 11}, {"distance_Å": 1.1, "screening": 0.00889, "electrons": "17 σ, 15 π, 4 δ", "spin": 2, "S²": 2.01, "highest_filled_level_eV": -5.38, "dipole_D": 1.27, "next_configuration_eV": 0.15, "starts_tried": 13}, {"distance_Å": 1.2, "screening": 0.00605, "electrons": "18 σ, 14 π, 4 δ", "spin": 2, "S²": 2.01, "highest_filled_level_eV": -5.73, "dipole_D": 0.92, "next_configuration_eV": 0.22, "starts_tried": 12}, {"distance_Å": 1.3, "screening": 0.00375, "electrons": "18 σ, 14 π, 4 δ", "spin": 2, "S²": 2.07, "highest_filled_level_eV": -5.75, "dipole_D": 0.85, "next_configuration_eV": 0.62, "starts_tried": 14}, {"distance_Å": 1.4, "screening": 0.00197, "electrons": "18 σ, 14 π, 4 δ", "spin": 2, "S²": 2.22, "highest_filled_level_eV": -5.84, "dipole_D": 0.76, "next_configuration_eV": 0.79, "starts_tried": 14}, {"distance_Å": 1.5, "screening": 0.000614, "electrons": "18 σ, 14 π, 4 δ", "spin": 2, "S²": 2.28, "highest_filled_level_eV": -5.98, "dipole_D": 0.8, "next_configuration_eV": 0.73, "starts_tried": 14}, {"distance_Å": 1.6, "screening": -0.000373, "electrons": "18 σ, 14 π, 4 δ", "spin": 2, "S²": 2.29, "highest_filled_level_eV": -5.87, "dipole_D": 0.9, "next_configuration_eV": 0.75, "starts_tried": 14}, {"distance_Å": 1.8, "screening": -0.00153, "electrons": "18 σ, 14 π, 4 δ", "spin": 2, "S²": 2.23, "highest_filled_level_eV": -5.45, "dipole_D": 1.16, "next_configuration_eV": 0.82, "starts_tried": 14}]}, "convergence_with_the_basis": [{"distance_Å": 0.2, "r²SCAN_eV": {"double_zeta": 3102.3, "triple_zeta": 3090.8, "quadruple_zeta": 3090.0}, "triple_over_quadruple_in_%": 0.0}, {"distance_Å": 0.5, "r²SCAN_eV": {"double_zeta": 346.6, "triple_zeta": 343.9, "quadruple_zeta": 343.7}, "triple_over_quadruple_in_%": 0.1}, {"distance_Å": 1.0, "r²SCAN_eV": {"double_zeta": 28.28, "triple_zeta": 27.83, "quadruple_zeta": 27.72}, "triple_over_quadruple_in_%": 0.4}, {"distance_Å": 1.4, "r²SCAN_eV": {"double_zeta": 3.226, "triple_zeta": 3.134, "quadruple_zeta": 3.116}, "triple_over_quadruple_in_%": 0.6}], "against_VASP": {"about": "How close VASP's PAW files can come. These are other runs than those above: r²SCAN without spin and with Fermi smearing of 0.3 eV, for the pair and its atoms, so that both codes treat spin and occupations alike. The values are free energies. VASP had its PBE-made files, a cubic box of 11 Å and the stated cutoff. Its error is against PySCF with all electrons, and includes those of its frozen cores, its overlapping spheres, its cutoff and its box, and that of PySCF's basis. The box's reached 3.5% in tests with Cs, at 3 eV. VASP's error is given as a percentage only where the all-electron repulsion is over 3 eV. A null is a run that didn't converge or finish, as VASP's may not where its spheres overlap far.", "values": [{"distance_Å": 0.6, "all_electrons_eV": 188.4, "VASP_eV": {"B and Ga at 400 eV": 100.9, "B and Ga_d at 400 eV": 226.1, "B_h_GW and Ga_sv_GW at 900 eV": 137.6}, "error_in_%": {"B and Ga at 400 eV": -46.5, "B and Ga_d at 400 eV": 20.0, "B_h_GW and Ga_sv_GW at 900 eV": -26.9}}, {"distance_Å": 0.7, "all_electrons_eV": 109.3, "VASP_eV": {"B and Ga at 400 eV": 72.49, "B and Ga_d at 400 eV": 137.3, "B_h_GW and Ga_sv_GW at 900 eV": 85.59}, "error_in_%": {"B and Ga at 400 eV": -33.7, "B and Ga_d at 400 eV": 25.6, "B_h_GW and Ga_sv_GW at 900 eV": -21.7}}, {"distance_Å": 0.8, "all_electrons_eV": 67.3, "VASP_eV": {"B and Ga at 400 eV": 52.29, "B and Ga_d at 400 eV": 83.48, "B_h_GW and Ga_sv_GW at 900 eV": 57.28}, "error_in_%": {"B and Ga at 400 eV": -22.3, "B and Ga_d at 400 eV": 24.0, "B_h_GW and Ga_sv_GW at 900 eV": -14.9}}, {"distance_Å": 0.9, "all_electrons_eV": 43.2, "VASP_eV": {"B and Ga at 400 eV": 37.6, "B and Ga_d at 400 eV": 51.13, "B_h_GW and Ga_sv_GW at 900 eV": 39.74}, "error_in_%": {"B and Ga at 400 eV": -13.0, "B and Ga_d at 400 eV": 18.4, "B_h_GW and Ga_sv_GW at 900 eV": -8.0}}, {"distance_Å": 1.0, "all_electrons_eV": 28.27, "VASP_eV": {"B and Ga at 400 eV": 26.73, "B and Ga_d at 400 eV": 31.75, "B_h_GW and Ga_sv_GW at 900 eV": 27.39}, "error_in_%": {"B and Ga at 400 eV": -5.4, "B and Ga_d at 400 eV": 12.3, "B_h_GW and Ga_sv_GW at 900 eV": -3.1}}, {"distance_Å": 1.1, "all_electrons_eV": 18.41, "VASP_eV": {"B and Ga at 400 eV": 18.58, "B and Ga_d at 400 eV": 19.9, "B_h_GW and Ga_sv_GW at 900 eV": 18.27}, "error_in_%": {"B and Ga at 400 eV": 0.9, "B and Ga_d at 400 eV": 8.1, "B_h_GW and Ga_sv_GW at 900 eV": -0.8}}, {"distance_Å": 1.2, "all_electrons_eV": 11.66, "VASP_eV": {"B and Ga at 400 eV": 12.42, "B and Ga_d at 400 eV": 12.33, "B_h_GW and Ga_sv_GW at 900 eV": 11.64}, "error_in_%": {"B and Ga at 400 eV": 6.5, "B and Ga_d at 400 eV": 5.7, "B_h_GW and Ga_sv_GW at 900 eV": -0.2}}, {"distance_Å": 1.3, "all_electrons_eV": 6.972, "VASP_eV": {"B and Ga at 400 eV": 7.784, "B and Ga_d at 400 eV": 7.306, "B_h_GW and Ga_sv_GW at 900 eV": 6.956}, "error_in_%": {"B and Ga at 400 eV": 11.7, "B and Ga_d at 400 eV": 4.8, "B_h_GW and Ga_sv_GW at 900 eV": -0.2}}, {"distance_Å": 1.4, "all_electrons_eV": 3.729, "VASP_eV": {"B and Ga at 400 eV": 4.378, "B and Ga_d at 400 eV": 3.906, "B_h_GW and Ga_sv_GW at 900 eV": 3.713}, "error_in_%": {"B and Ga at 400 eV": 17.4, "B and Ga_d at 400 eV": 4.7, "B_h_GW and Ga_sv_GW at 900 eV": -0.4}}, {"distance_Å": 1.5, "all_electrons_eV": 1.535, "VASP_eV": {"B and Ga at 400 eV": 1.981, "B and Ga_d at 400 eV": 1.622, "B_h_GW and Ga_sv_GW at 900 eV": 1.523}}, {"distance_Å": 1.6, "all_electrons_eV": 0.092, "VASP_eV": {"B and Ga at 400 eV": 0.379, "B and Ga_d at 400 eV": 0.128, "B_h_GW and Ga_sv_GW at 900 eV": 0.083}}, {"distance_Å": 1.8, "all_electrons_eV": -1.383, "VASP_eV": {"B and Ga at 400 eV": -1.269, "B and Ga_d at 400 eV": -1.377, "B_h_GW and Ga_sv_GW at 900 eV": -1.386}}]}, "run_times": ["a free atom's levels in PySCF, in r²SCAN and then Hartree–Fock, to choose its frozen core, 2 runs (1 atoms): 2 to 3 s each on 16 vCPUs (AMD EPYC).", "all-electron runs of a free atom in PySCF: a search of its configurations in r²SCAN, and then LDA, PBE0, ωB97M-V, Hartree–Fock, MP2 and CCSD(T), 2 runs (1 atoms): 6 to 53 s each on 16 vCPUs (AMD EPYC).", "all-electron runs of the pair at each distance in PySCF: a search of its configurations in r²SCAN, and then LDA, PBE0, ωB97M-V, Hartree–Fock, MP2 and CCSD(T) (2 atoms): 2,396 s on 16 vCPUs (AMD EPYC).", "a search of the pair's configurations, in all-electron Hartree–Fock in PySCF (2 atoms): 203 s on 16 vCPUs (AMD EPYC).", "all-electron r²SCAN single points without spin in PySCF, of the pair and its atoms (2 atoms): 23 s on 16 vCPUs (AMD EPYC)."]}